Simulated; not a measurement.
{"formula": "KTcH2Br8", "space_group": "P-1", "property": "orbital make-up of the electronic states", "method": {"name": "r²SCAN+rVV10, with Löwdin's projections of the states", "program": "our DFT code", "known_error": "In our tests on 61 crystals, our DFT code and VASP agreed within 0.05 eV on a centre and 1 point on a share nine times in ten, but another choice of orbitals often changes a share by 10 to 60% of itself, and typically moves a centre by 0.1 eV, or by 0.3 for an early metal's d and 0.7 for a metal's p."}, "notes": ["Our DFT code projects the states on free atoms' orbitals, made orthogonal by Löwdin's method, and our own script averages over energy, so counts and shares are approximate.", "A shell's centre is the mean energy of the middle 80% of its filled states, over all its element's atoms, and its marks are the means around their 10% and 90% points. Its count includes its share of the bonds, so a formally empty shell has one too.", "Energies are from the valence-band top, and states are counted down to −12 eV, or −17 for K 3p and Br 4p. A shell may have gaps between its marks, so its centre is a mean and needn't be a level. Weight in a distant band can pull a mark far out, and the centre too.", "The shares of the highest filled and the lowest empty state are means over any states that are degenerate with them. Those within 0.3 eV can differ, since a flatter band nearby can outweigh that state.", "The rest of the states lies in shells that aren't named, such as most elements' outer s, or in no orbital, as between the atoms. Most metals' empty p shells aren't projected on, so their neighbours' counts and shares take in part of that weight.", "These states are calculated without spin–orbit coupling, which would split Br 4p.", "The remaining notes are on the crystal's structure and ground state.", "Without a U, the gap in r²SCAN+rVV10 of a compound with moments on an open d shell can be several times too narrow.", "r²SCAN+rVV10 can choose the wrong magnetic order, or give one to a crystal that really has none."], "structure": {"cell": {"a": 6.318, "b": 7.588, "c": 7.934, "alpha": 70.36, "beta": 85.97, "gamma": 86.06}, "sites": [["K", "1a", 0, 0, 0], ["Tc", "1g", 0, 0.5, 0.5], ["H", "2i", 0.3158, 0.306, 0.1574], ["Br", "2i", 0.1306, 0.5578, 0.1786], ["Br", "2i", 0.1517, 0.1721, 0.5789], ["Br", "2i", 0.3398, 0.6097, 0.563], ["Br", "2i", 0.422, 0.1348, 0.1409]], "relaxed_in": "r²SCAN+rVV10", "starting_structure": "a calculated one from the Alexandria database"}, "values": {"filled_shells": {"K 3p": {"electrons_per_atom": 6.0, "centre_eV": -12.24, "lower_mark_eV": -12.3, "upper_mark_eV": -12.2}, "Tc 4d": {"electrons_per_atom": 5.3, "centre_eV": -2.8, "lower_mark_eV": -4.0, "upper_mark_eV": -0.3}, "H 1s": {"electrons_per_atom": 0.6, "centre_eV": -5.17, "lower_mark_eV": -5.4, "upper_mark_eV": -4.6}, "Br 4p": {"electrons_per_atom": 5.3, "centre_eV": -1.85, "lower_mark_eV": -4.2, "upper_mark_eV": -0.5}}, "shares_within_0.3_eV_of_the_valence_band_top_percent": {"Br 4p": 81, "Tc 4d": 18, "the rest": 1}, "shares_within_0.3_eV_of_the_conduction_band_bottom_percent": {"Br 4p": 91, "Tc 4d": 7, "the rest": 2}, "shares_of_the_highest_filled_state_percent": {"Br 4p": 71, "Tc 4d": 29, "the rest": 1}, "shares_of_the_lowest_empty_state_percent": {"Br 4p": 98, "the rest": 2}}, "ground_state": {"method": "r²SCAN+rVV10", "program": "our DFT code", "energy_above_hull_meV_per_atom": 68, "magnetic_order": "antiferromagnetic"}, "notes_on_the_results": {"notes": ["The highest energy at which K 3p holds most of the states is −12.16 eV, and the next band begins 6.65 eV above that."]}, "run_times": {"this_property": ["Our DFT code, r²SCAN+rVV10 single point with density of states (24 atoms, 60 k-points, 252-point k-mesh for the density of states, spin-polarised): 3.1 min on 16 vCPUs (Intel Xeon)."]}}